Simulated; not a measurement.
{"material": "amorphous Si₇₃Ba₂₇ oxynitride with 11% N", "family": "silicate glasses and oxynitrides", "design": {"base": "Si", "second": "Ba", "second_percent": 27, "third": null, "third_percent": 0, "fourth": null, "fourth_percent": 0, "nitrogen": 11}, "nominal_atomic_percent": {"Ba": 10.23, "N": 6.83, "O": 55.29, "Si": 27.65}, "method": "One cell of this glass, which learned potentials quenched from the melt and DFT then relaxed. One cell's values scatter about the glass's. Springs kept the hot anions from pairing. So fast a quench leaves more disorder than a real glass has, and the composition may really crystallise or unmix. VASP then calculated the cells in r²SCAN+rVV10 at one k-point, without spin. A cell counts as relaxed if no force is over 0.15 eV/Å. A learned potential proposes how the ions follow a strain or a field, and directions in which it slides are pinned. That can leave one cell's modulus a fifth too high. The moduli are Voigt's averages, an upper bound. Neighbours are counted within 1.32 times the cation's usual distance to its three nearest anions, and their means are over the cations. The mean bond length averages each kind of bond's median. The formation energy is from the elements' crystals and molecules, whose runs had their own cutoff and k-meshes, with no correction. The electrons' responses are plain r²SCAN's. The spectrum is of independent electrons on a finer mesh, with the empty bands raised by HSE06's shift. Tauc's line is fitted where α is 30,000 to 200,000 per cm, and no gap is given where it ends well below the cells' lowest transitions. The index is at 633 nm, from ε∞ in a finite field, with that spectrum's dispersion.", "check_against_measurements": {"summary": "Against measurements on dense films and bulk glasses of oxides and oxynitrides, this method's mean error, and its root-mean-square error in a change, were: density 1% low and 5% (45 cases); Young's modulus 18% low and 21% (29 cases); index 1% high and 3% (34 cases); dielectric constant κ 3% low and 37% (76 cases); Tauc gap 13% low and 23% (31 cases, and 1 with no value). Over amorphous materials of all sorts, they were 1% high and 2% for 50 bond lengths, and 1% high and 13% for 53 coordination numbers. No formation energy or thermal conductivity was compared.", "properties": {"density": {"bar": "met", "least_change_taken_as_resolved": "12%"}, "Young's modulus": {"bar": "missed, with an error in a change of 21% (23% among films), against a bar of 11% and 64% for predicting no change", "least_change_taken_as_resolved": "26%"}, "refractive index": {"bar": "missed, with an error in a change of 4.1% among films, against a bar of 3.5% and 19% for predicting no change", "least_change_taken_as_resolved": "7%"}, "dielectric constant κ": {"bar": "missed, with an error in a change of 37% (45% among films), against a bar of 15% and 90% for predicting no change", "least_change_taken_as_resolved": "57%"}, "Tauc gap": {"bar": "missed, with an error in a change of 23%, against a bar of 9% and 39% for predicting no change", "least_change_taken_as_resolved": "26%"}, "mean bond length": {"bar": "missed, with an error in a change of 2.7% among films, against a bar of 2% and 22% for predicting no change", "least_change_taken_as_resolved": "4%"}, "mean coordination number": {"bar": "missed, with an error in a change of 13% (15% among films), against a bar of 10% and 69% for predicting no change", "least_change_taken_as_resolved": "17%"}}}, "atoms_in_the_cell": {"Ba": 10, "N": 6, "O": 55, "Si": 27}, "density_g_per_cm3": 3.594, "youngs_modulus_gpa": 63.56, "mean_coordination": 5.162, "mean_bond_length_angstrom": 2.18, "formation_energy_ev_per_atom": -2.887, "static_dielectric_constant": 8.777, "refractive_index": 1.658, "tauc_gap_ev": 5.832, "bulk_modulus_gpa": 47.434, "shear_modulus_gpa": 24.893, "electronic_dielectric_constant": 2.701, "hse06_gap_between_levels_at_gamma_ev": 5.424, "failures": [], "structure_from_the_learned_potential": {"cubic_cell_side_angstrom": 11.297, "positions_angstrom": {"Ba": [[2.456, 4.553, 6.27], [10.447, 5.566, 10.566], [9.56, 9.317, 11.028], [7.956, 1.885, 11.063], [4.116, 11.135, 7.744], [5.342, 0.766, 2.266], [5.399, 8.738, 0.227], [6.615, 3.466, 8.057], [0.104, 9.383, 6.466], [4.188, 8.133, 4.099]], "N": [[2.578, 6.822, 8.452], [10.442, 3.36, 6.154], [4.584, 8.375, 6.989], [9.458, 2.18, 8.62], [8.951, 10.601, 8.5], [9.921, 5.996, 3.46]], "O": [[0.637, 2.313, 2.092], [5.885, 5.657, 0.399], [0.863, 2.74, 8.233], [11.076, 7.961, 4.207], [0.074, 0.291, 8.91], [9.693, 0.996, 1.341], [3.803, 4.472, 1.559], [7.386, 10.315, 1.197], [7.144, 7.419, 7.381], [11.117, 6.058, 5.915], [7.866, 4.536, 10.287], [2.269, 11.054, 5.882], [7.484, 10.602, 3.852], [3.833, 9.901, 2.079], [6.636, 0.832, 8.686], [1.517, 5.592, 3.99], [1.414, 4.407, 0.6], [3.388, 5.589, 10.566], [4.512, 2.249, 6.845], [2.165, 7.775, 5.885], [3.675, 1.739, 4.404], [8.535, 5.444, 6.429], [0.501, 2.281, 10.756], [4.421, 4.851, 8.165], [5.218, 7.135, 9.294], [6.393, 9.475, 8.784], [10.431, 4.786, 8.104], [7.819, 4.339, 3.854], [2.429, 6.753, 1.425], [11.293, 7.845, 9.116], [2.013, 11.11, 0.573], [2.485, 1.032, 9.568], [2.034, 8.374, 10.788], [2.886, 2.175, 0.594], [5.385, 3.759, 4.942], [8.976, 8.717, 2.674], [6.394, 6.145, 5.23], [8.562, 7.764, 5.11], [1.348, 9.095, 2.028], [10.158, 1.586, 3.956], [11.168, 7.403, 0.74], [6.331, 8.428, 2.691], [10.441, 0.724, 6.485], [9.692, 3.495, 2.207], [7.981, 7.199, 10.826], [1.971, 0.099, 3.251], [5.005, 10.472, 4.806], [4.574, 0.218, 11.024], [5.617, 5.409, 2.925], [1.167, 1.959, 5.078], [6.311, 1.372, 4.972], [2.158, 9.196, 8.202], [7.066, 10.623, 6.524], [8.281, 5.463, 1.422], [6.131, 3.145, 1.437]], "Si": [[7.476, 5.754, 11.281], [10.08, 4.994, 6.492], [5.811, 8.096, 8.056], [1.379, 2.768, 0.757], [2.984, 8.02, 7.221], [10.339, 1.984, 2.374], [5.424, 4.558, 1.53], [2.324, 10.392, 2.017], [3.948, 6.033, 9.107], [8.933, 4.809, 2.736], [3.1, 0.745, 11.083], [9.512, 7.657, 3.751], [1.349, 7.899, 0.933], [10.578, 3.143, 7.897], [7.662, 6.77, 6.023], [10.854, 1.891, 5.375], [7.32, 10.773, 8.156], [0.964, 1.555, 9.374], [1.562, 8.02, 9.255], [2.763, 5.334, 0.721], [9.899, 0.608, 8.139], [6.464, 10.99, 5.074], [7.491, 9.505, 2.6], [2.3, 0.795, 4.697], [0.172, 6.308, 4.286], [6.339, 4.86, 4.227], [4.953, 2.213, 5.335]]}}, "structure_relaxed_by_dft": {"cubic_cell_side_angstrom": 11.267, "positions_angstrom": {"Ba": [[2.474, 4.513, 6.26], [10.399, 5.525, 10.548], [9.545, 9.289, 10.988], [7.89, 1.816, 11.039], [4.102, 11.092, 7.711], [5.337, 0.762, 2.278], [5.399, 8.707, 0.23], [6.599, 3.457, 8.043], [0.112, 9.361, 6.444], [4.18, 8.106, 4.082]], "N": [[2.566, 6.798, 8.43], [10.392, 3.348, 6.133], [4.579, 8.347, 6.962], [9.439, 2.17, 8.617], [8.925, 10.562, 8.493], [9.916, 5.966, 3.437]], "O": [[0.63, 2.299, 2.091], [5.839, 5.648, 0.401], [0.87, 2.727, 8.187], [11.076, 7.932, 4.176], [0.086, 0.277, 8.881], [9.674, 0.957, 1.315], [3.774, 4.466, 1.597], [7.357, 10.305, 1.191], [7.155, 7.433, 7.375], [11.12, 6.04, 5.895], [7.837, 4.527, 10.275], [2.258, 11.013, 5.858], [7.486, 10.581, 3.849], [3.825, 9.864, 2.071], [6.611, 0.838, 8.664], [1.539, 5.545, 3.956], [1.39, 4.409, 0.622], [3.364, 5.56, 10.553], [4.47, 2.246, 6.84], [2.162, 7.736, 5.852], [3.663, 1.74, 4.392], [8.529, 5.448, 6.424], [0.51, 2.282, 10.72], [4.414, 4.826, 8.152], [5.2, 7.11, 9.273], [6.357, 9.458, 8.782], [10.419, 4.774, 8.086], [7.802, 4.318, 3.852], [2.429, 6.76, 1.437], [11.245, 7.828, 9.081], [2.029, 11.092, 0.552], [2.504, 1.049, 9.533], [2.024, 8.358, 10.751], [2.892, 2.191, 0.594], [5.375, 3.757, 4.949], [8.98, 8.711, 2.648], [6.379, 6.14, 5.234], [8.55, 7.75, 5.073], [1.322, 9.093, 2.009], [10.103, 1.579, 3.932], [11.13, 7.37, 0.734], [6.344, 8.396, 2.698], [10.39, 0.718, 6.466], [9.639, 3.471, 2.152], [7.915, 7.208, 10.806], [1.969, 0.116, 3.225], [4.996, 10.45, 4.777], [4.601, 0.246, 11.003], [5.601, 5.414, 2.931], [1.149, 1.948, 5.06], [6.302, 1.372, 4.989], [2.147, 9.171, 8.16], [7.04, 10.57, 6.519], [8.226, 5.48, 1.44], [6.105, 3.138, 1.451]], "Si": [[7.433, 5.751, 11.26], [10.072, 4.988, 6.471], [5.797, 8.073, 8.045], [1.375, 2.768, 0.762], [2.98, 7.983, 7.191], [10.301, 1.965, 2.349], [5.393, 4.553, 1.542], [2.318, 10.37, 2.0], [3.93, 6.008, 9.096], [8.908, 4.79, 2.719], [3.12, 0.767, 11.047], [9.511, 7.631, 3.714], [1.339, 7.884, 0.926], [10.547, 3.13, 7.873], [7.657, 6.772, 6.014], [10.802, 1.881, 5.35], [7.295, 10.739, 8.15], [0.972, 1.55, 9.339], [1.549, 8.0, 9.217], [2.745, 5.328, 0.746], [9.87, 0.601, 8.125], [6.459, 10.96, 5.068], [7.491, 9.49, 2.592], [2.288, 0.797, 4.677], [0.2, 6.278, 4.26], [6.327, 4.854, 4.229], [4.935, 2.211, 5.334]]}}, "run_times": ["melt and quench on the learned potential PET-MAD-S 1.6 (with VASP's single points, to correct its pressure), 6 runs (95 to 100 atoms): 5,573 to 8,802 s each on 4 vCPUs (AMD EPYC).", "r²SCAN+rVV10 relaxation in VASP, 6 runs (95 to 100 atoms): 239 to 996 s each on 16 vCPUs (AMD EPYC, Intel Xeon).", "r²SCAN response to a field in VASP, 4 runs (95 to 100 atoms): 815 to 1,051 s each on 16 vCPUs (AMD EPYC, Intel Xeon).", "r²SCAN+rVV10 force constants in VASP, 4 runs (95 to 100 atoms): 675 to 1,206 s each on 16 vCPUs (AMD EPYC, Intel Xeon).", "r²SCAN+rVV10 elastic constants in VASP, 6 runs (95 to 100 atoms): 532 to 998 s each on 16 vCPUs (AMD EPYC, Intel Xeon).", "HSE06 levels in VASP, 4 runs (95 to 100 atoms): 106 to 241 s each on 16 vCPUs (AMD EPYC).", "r²SCAN optical spectrum in VASP, 4 runs (95 to 100 atoms): 305 to 662 s each on 16 vCPUs (AMD EPYC, Intel Xeon)."]}